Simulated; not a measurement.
{"formula": "Ba2YMoO6", "space_group": "P2_1/c", "property": "effective masses", "method": {"name": "r²SCAN+U without spin–orbit coupling or phonons, as the bare bands' conductivity masses, averaged over each edge's carriers at 300 K", "program": "The DFT code and BoltzTraP2 26.3.1", "known_error": "We have no test on magnets or on bands as narrow as its holes', whose masses depend strongly on the functional and the U, and whose real carriers often hop as small polarons."}, "notes": ["A carrier's mass is the harmonic mean over directions.", "The distance to the next band is the least at one k-point, among the states within 0.1 eV of the edge.", "A density-of-states mass is that of one band with both spins which would hold as many carriers.", "The moments are held in their order, which a real crystal may have lost at 300 K. Another order, even of nearly the same energy, can halve or double a heavy mass.", "The calculated cell is nearly 2 copies of a smaller one. That folds the bands, so the next band can be the same one, brought from another wavevector.", "These masses can depend strongly on the U, and with the same U two codes differed by a quarter in one of our tests. Real carriers in such a crystal may hop as small polarons, which are left out.", "The remaining notes are on the crystal's structure and ground state.", "The crystal's structure is within 0.1 Å of space group C2/m.", "The gap in r²SCAN+U may be too narrow, but a U on Mo or W can also open a gap in a crystal that is really a metal.", "r²SCAN+U can choose the wrong magnetic order, or give one to a crystal that really has none.", "A U can give moments to a compound with one d electron that really has none, as it does the metal SrVO₃, and VO₂, whose ions really pair.", "With a U, an order of the d orbitals can distort a crystal far more than it really does."], "caution": "The crystal's structure or ground state is in some doubt; see the notes after the results.", "values": {"electron_mass_mₑ": 0.85, "electron_masses_by_direction_mₑ": {"along b": 0.59, "along a": 0.6, "normal to the ab plane": 6.2}, "electron_density_of_states_mass_mₑ": 0.78, "effective_density_of_conduction_states_at_300_K_per_cm3": 1.7e+19, "distance_to_the_next_conduction_band_of_its_spin_eV": 0.0, "distance_to_the_conduction_bottom_of_the_other_spin_eV": 0.53, "hole_mass_mₑ": 3.7, "hole_masses_by_direction_mₑ": {"normal to the ab plane": 1.8, "along b": 6.8, "along a": 9.3}, "hole_density_of_states_mass_mₑ": 4.7, "effective_density_of_valence_states_at_300_K_per_cm3": 2.5e+20, "distance_to_the_next_valence_band_of_its_spin_eV": 0.0, "distance_to_the_valence_top_of_the_other_spin_eV": 1.68}, "structure": {"cell": {"a": 5.938, "b": 5.929, "c": 10.334, "beta": 125.05}, "sites": [["Ba", "4e", 0.2504, 0.0001, 0.7501], ["Y", "2a", 0, 0, 0], ["Mo", "2d", 0.5, 0, 0.5], ["O", "4e", 0.2522, 0.7384, 0.9903], ["O", "4e", 0.2624, 0.229, 0.4913], ["O", "4e", 0.2811, 0.0006, 0.2626]], "relaxed_in": "r²SCAN+U (U = 2.7 eV on Mo)", "starting_structure": "a calculated one from the Alexandria database"}, "ground_state": {"method": "r²SCAN+U", "program": "dft", "energy_above_hull_meV_per_atom": 0, "magnetic_order": "ferromagnetic", "kind_of_order_is_decided_in_this_method": false}, "notes_on_the_results": {"notes": ["The remaining notes are on the crystal's structure and ground state.", "The starting structure has space group C2/m with 10 atoms in the primitive cell.", "The magnetic order is undecided, since an order that lay near or below parallel spins in rougher runs has no final run on this structure.", "The search for the ground state also went on from the structure and moments of another calculation of this crystal, which had ended lower than its usual starts, and whose times aren't counted here. That calculation began from its own structure, in space group P2_1/c, which may have been a measured one."]}, "run_times": {"this_property": ["r²SCAN+U single point with band energies, 6 runs (20 atoms, 140 k-points, spin-polarised): from 37 s (bands at 1 k-point) to 7.8 min (bands at 296 k-points) on 16 vCPUs (Intel Xeon), summing to 12 min.", "BoltzTraP2, band interpolation and Boltzmann transport (20 atoms, 4 bands, 578 irreducible k-points): 7 s on 4 vCPUs (Intel Xeon).", "Together these used 3.3 vCPU-hours."]}}